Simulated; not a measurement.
{"formula": "KAu3In4", "space_group": "P4/mmm", "property": "orbital make-up of the electronic states", "method": {"name": "r²SCAN, with Löwdin's projections of the states", "program": "our DFT code", "known_error": "In our tests on 61 crystals, our DFT code and VASP agreed within 0.05 eV on a centre and 1 point on a share nine times in ten, but another choice of orbitals often changes a share by 10 to 60% of itself, and typically moves a centre by 0.1 eV, or by 0.3 for an early metal's d and 0.7 for a metal's p."}, "notes": ["Our DFT code projects the states on free atoms' orbitals, made orthogonal by Löwdin's method, and our own script averages over energy, so counts and shares are approximate.", "A shell's centre is the mean energy of the middle 80% of its filled states, over all its element's atoms, and its marks are the means around their 10% and 90% points. Its count includes its share of the bonds, so a formally empty shell has one too.", "Energies are from the Fermi level, and states are counted down to −12 eV, or −17 for K 3p, In 5s and In 5p. A shell may have gaps between its marks, so its centre is a mean and needn't be a level. Weight in a distant band can pull a mark far out, and the centre too.", "Densities of states are of both spins, and are converged to about 5%, except beside narrow peaks and in dips. Those at the Fermi level are averaged over about 0.1 eV, so beside a steep edge they take in its tail.", "The empty d shell of K isn't projected on, though those of Ca, Sr and Ba are. So the other atoms' figures take in part of that weight, and can read up to about a fifth higher than they would beside one of those three.", "The rest of the states lies in shells that aren't named, such as most elements' outer s, or in no orbital, as between the atoms. Most metals' empty p shells aren't projected on, so their neighbours' counts and shares take in part of that weight.", "These states are calculated without spin–orbit coupling, which would split Au 5d and In 5p."], "structure": {"cell": {"a": 4.707, "c": 9.064}, "sites": [["K", "1a", 0, 0, 0], ["Au", "1b", 0, 0, 0.5], ["Au", "2h", 0.5, 0.5, 0.1527], ["In", "4i", 0, 0.5, 0.3205]], "relaxed_in": "r²SCAN", "starting_structure": "a calculated one from the Alexandria database"}, "values": {"filled_shells": {"K 3p": {"electrons_per_atom": 6.0, "centre_eV": -14.47, "lower_mark_eV": -14.5, "upper_mark_eV": -14.4}, "Au 5d": {"electrons_per_atom": 9.6, "centre_eV": -4.77, "lower_mark_eV": -5.8, "upper_mark_eV": -3.6}, "In 5s": {"electrons_per_atom": 1.3, "centre_eV": -5.25, "lower_mark_eV": -8.4, "upper_mark_eV": -1.0}, "In 5p": {"electrons_per_atom": 2.0, "centre_eV": -3.36, "lower_mark_eV": -7.3, "upper_mark_eV": -0.4}}, "states_at_the_fermi_level_per_eV_per_atom": 0.39, "mean_states_per_eV_per_atom_in_ranges_from_the_fermi_level": {"−1.5 to 0 eV": 0.39, "−0.3 to 0 eV": 0.41, "0 to 0.3 eV": 0.37, "0 to 1.5 eV": 0.35}, "shares_at_the_fermi_level_percent": {"In 5p": 57, "In 5s": 13, "Au 5d": 8, "the rest": 21}, "states_at_the_fermi_level_per_eV_per_atom_of_its_element": {"Au 5d": 0.081, "In 5s": 0.1, "In 5p": 0.45}}, "ground_state": {"method": "r²SCAN", "program": "our DFT code", "energy_above_hull_meV_per_atom": 22, "magnetic_order": "none"}, "notes_on_the_results": {"notes": ["Within 1.5 eV of the Fermi level the density of states, per eV and atom and averaged over about 0.1 eV, is highest (0.43) at −0.40 eV. Within 1.5 eV of the Fermi level it is lowest (0.29) at the lower end of that range."]}, "run_times": {"this_property": ["Our DFT code, r²SCAN single point with density of states (8 atoms, 256 k-points, 1,568-point k-mesh for the density of states): 25 s on 16 vCPUs (Intel Xeon)."]}}